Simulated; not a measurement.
{"series": "Cl atoms in place of O in amorphous Ga–Zn oxides", "what_changes": "Zn's share of the cations, and the rate of cooling where the members' names differ in it", "about": "These values are gathered from the members' own records, and the series may have further members that aren't given here. A pair of members is compared in the methods that have both. The methods disagree on it if two put it in opposite orders, each by more than any stated margin, and it's otherwise too close to tell if one is within that margin. Signs are counted likewise. A percentage is null where the mean size is within the margin. Agreement between methods doesn't show that they're right.", "quantities": [{"quantity": "the mean over sites of the barrier of the lowest hop found at charge +1 (Cl moves to another place), in eV", "methods_and_checks": ["Plane-wave PAW DFT in our DFT code, in periodic amorphous cells of about 72 metal atoms that a learned potential quenched and r²SCAN relaxed. r²SCAN found the structures, and the hybrids are single points there. DD-PBE0 has 1/ε∞ of exact exchange, and HISS is a double range-separated hybrid. Each site is an O that was chosen at random, apart from its cell's others. \"HSE06, relaxed\" is no single point, but has each structure converged again in HSE06. At each charge DFT relaxed starting structures about the site. Where a first round of those gave a form of the wanted sort, with an even number of electrons, a learned potential proposed more. The lowest form of that sort was taken, which needn't be the lowest in the cell. Where hops were searched, it then settled, step by step, into any lower minimum that it reaches with its charge kept, either over less than 0.2 eV or, if that minimum is no hop away, by a way no higher than its lowest hop. The film wasn't annealed about it. At +1 it's the ion Cl⁻ at the chosen O's site, or within 2.5 Å of it. At −1, r²SCAN searched for a form that traps two further electrons on metals, of which one lies within 4.2 Å of that site or of the ion. Where there is none, or the level (+1/−1) lies over the conduction edge, it's a shallow donor as far as this search shows, and any such trap is at most metastable. Its starts had the ion at or beside its site, so that form and level are for an ion that has had no time to diffuse away. Parting into a neutral vacancy and a distant ion is often lower, and is estimated apart, where both were calculated. That adds the vacancy's formation energy to that of the added ion that is its cell's lowest in r²SCAN, with no interaction or barrier. Charge 0 wasn't searched, since all three traps of one electron that we tested gave it to the band in a larger cell. A hop moves the defect by over 1.5 Å, or changes which anions are bonded to each other. It keeps its charge all the way, and in r²SCAN has a barrier back of at least 0.15 eV. Ways on which the charge leaves for a band weren't aimed at, and don't count. A move of under 2.5 Å counts only if the ion both loses a metal and gains one. Changing places with an O was hardly searched. A hop may only cross the void that it's in, and leaving that can take several times as much, so the lowest doesn't show how mobile it is. Its hops were aimed at places between the film's atoms. Most leave its own site vacant, though an O may move in. Those by way of a second vacancy, which may be far lower, weren't searched. A hop's barrier is r²SCAN's highest saddle over the start, with no zero-point energy or correction for images. Where it has several, those within 0.1 eV of that one were tested too, and some lower ones, as where its prefactor is large. Its rate adds the waiting time over any of them that lengthens the wait by a quarter or more in some method. An untested one may still be the slowest. A rate is along that one way, and counts no time in any minimum but the start. A hop's end may fall further. A single hop may be undone, so these aren't the activation energies of diffusion. A hop is a site's lowest of its sort in r²SCAN, even where the defect would sooner ionise. A site has no value where none of that sort was converged, and may have none where its search suggests a lower one, so those that have one needn't be typical. Nor has it one in a method in which the hop is shallow, with a filled level at its start or a counted saddle over the conduction edge or within 0.3 eV of it. Of a site's hops that end with the same sort of bonds among anions, only the lowest counts, and none does where a lower way was left unjoined. Two sites that lead to one form and hop count once. The methods share their sites, so they can agree on a difference that is only the sites' scatter. At 14 sites of seven such defects in two compositions, r²SCAN's search was repeated with about twice the starts and paths. Two, of F and Cl in an O's place, found lower starts and hadn't ended. Of the others' 14 lowest barriers, eight stayed within 0.05 eV, and six fell, by 3 to 23%, so a lower hop is often missed. Converged again in cells four times as large, in r²SCAN at the lower cutoff, 13 barriers moved by 0.06 eV (root mean square; 4% of their mean), and one of them by about 20%. Another, which moves 26 atoms, didn't converge there. At the same structures, 94 r²SCAN barriers, none of them O₂'s, differed in VASP by 0.05 eV (root mean square; 4% of their mean), and the oxide ion's by 9%. Against the RPA at the same structures, 131 barriers of F, Cl, N₂ and the oxide ion differed by 8% in r²SCAN, 4% in HSE06, 5% in DD-PBE0 and 14% in HISS (root mean squares, over their mean of 1.3 eV). These defects' prefactors weren't tested, and nor was the harmonic approximation. We know of no measured barrier or rate that is surely this defect's, so these values are unchecked."], "members": [{"member": "In:Ga:Zn = 0:1:0, cooled at 10 K/ps", "note": "Over 8 of 8 sites, with a standard error of about 0.22.", "r²SCAN": 1.2, "HSE06": 1.22, "DD-PBE0": 1.26, "HISS": 1.35, "HSE06, relaxed": 1.22}, {"member": "In:Ga:Zn = 0:5:1, cooled at 10 K/ps", "note": "Over 8 of 8 sites, with a standard error of about 0.35.", "r²SCAN": 1.64, "HSE06": 1.64, "DD-PBE0": 1.65, "HISS": 1.65, "HSE06, relaxed": 1.64}, {"member": "In:Ga:Zn = 0:2:1, cooled at 10 K/ps", "note": "Over 8 of 8 sites, with a standard error of about 0.31.", "r²SCAN": 1.68, "HSE06": 1.75, "DD-PBE0": 1.82, "HISS": 1.97, "HSE06, relaxed": 1.75}, {"member": "In:Ga:Zn = 0:1:1, cooled at 10 K/ps", "note": "Over 8 of 8 sites, with a standard error of about 0.20.", "r²SCAN": 1.54, "HSE06": 1.58, "DD-PBE0": 1.62, "HISS": 1.72, "HSE06, relaxed": 1.58}, {"member": "In:Ga:Zn = 0:1:2, cooled at 30 K/ps", "note": "Over 6 of 7 sites, with a standard error of about 0.22.", "r²SCAN": 1.77, "HSE06": 1.86, "DD-PBE0": 1.92, "HISS": 2.06, "HSE06, relaxed": 1.86}, {"member": "In:Ga:Zn = 0:1:5, cooled at 30 K/ps", "note": "Over 7 of 7 sites, with a standard error of about 0.33.", "r²SCAN": 1.72, "HSE06": 1.78, "DD-PBE0": 1.78, "HISS": 1.82, "HSE06, relaxed": 1.78}], "agreement": {"margin": 0.49, "all methods": {"on_each_member's_sign": {"agree": 6, "disagree": 0}, "on_each_pair's_order": {"agree": 1, "disagree": 0, "too_close_to_tell": 14}}, "HSE06 against r²SCAN": {"on_each_member's_sign": {"agree": 6, "disagree": 0}, "on_each_pair's_order": {"agree": 2, "disagree": 0, "too_close_to_tell": 13}, "mean_difference": 0.0467, "mean_absolute_difference_as_percent_of_the_mean_size": 2.9, "mean_absolute_difference_in_changes_between_members_as_percent_of_their_mean_size": null}, "DD-PBE0 against r²SCAN": {"on_each_member's_sign": {"agree": 6, "disagree": 0}, "on_each_pair's_order": {"agree": 2, "disagree": 0, "too_close_to_tell": 13}, "mean_difference": 0.0833, "mean_absolute_difference_as_percent_of_the_mean_size": 5.2, "mean_absolute_difference_in_changes_between_members_as_percent_of_their_mean_size": null}, "HISS against r²SCAN": {"on_each_member's_sign": {"agree": 6, "disagree": 0}, "on_each_pair's_order": {"agree": 1, "disagree": 0, "too_close_to_tell": 14}, "mean_difference": 0.17, "mean_absolute_difference_as_percent_of_the_mean_size": 10.7, "mean_absolute_difference_in_changes_between_members_as_percent_of_their_mean_size": null}, "HSE06, relaxed against r²SCAN": {"on_each_member's_sign": {"agree": 6, "disagree": 0}, "on_each_pair's_order": {"agree": 2, "disagree": 0, "too_close_to_tell": 13}, "mean_difference": 0.0467, "mean_absolute_difference_as_percent_of_the_mean_size": 2.9, "mean_absolute_difference_in_changes_between_members_as_percent_of_their_mean_size": null}}}, {"quantity": "the mean over sites of log10 of the rate per second of the lowest hop found at charge +1 (Cl moves to another place), at 400 °C", "methods_and_checks": ["Plane-wave PAW DFT in our DFT code, in periodic amorphous cells of about 72 metal atoms that a learned potential quenched and r²SCAN relaxed. r²SCAN found the structures, and the hybrids are single points there. DD-PBE0 has 1/ε∞ of exact exchange, and HISS is a double range-separated hybrid. Each site is an O that was chosen at random, apart from its cell's others. \"HSE06, relaxed\" is no single point, but has each structure converged again in HSE06. At each charge DFT relaxed starting structures about the site. Where a first round of those gave a form of the wanted sort, with an even number of electrons, a learned potential proposed more. The lowest form of that sort was taken, which needn't be the lowest in the cell. Where hops were searched, it then settled, step by step, into any lower minimum that it reaches with its charge kept, either over less than 0.2 eV or, if that minimum is no hop away, by a way no higher than its lowest hop. The film wasn't annealed about it. At +1 it's the ion Cl⁻ at the chosen O's site, or within 2.5 Å of it. At −1, r²SCAN searched for a form that traps two further electrons on metals, of which one lies within 4.2 Å of that site or of the ion. Where there is none, or the level (+1/−1) lies over the conduction edge, it's a shallow donor as far as this search shows, and any such trap is at most metastable. Its starts had the ion at or beside its site, so that form and level are for an ion that has had no time to diffuse away. Parting into a neutral vacancy and a distant ion is often lower, and is estimated apart, where both were calculated. That adds the vacancy's formation energy to that of the added ion that is its cell's lowest in r²SCAN, with no interaction or barrier. Charge 0 wasn't searched, since all three traps of one electron that we tested gave it to the band in a larger cell. A hop moves the defect by over 1.5 Å, or changes which anions are bonded to each other. It keeps its charge all the way, and in r²SCAN has a barrier back of at least 0.15 eV. Ways on which the charge leaves for a band weren't aimed at, and don't count. A move of under 2.5 Å counts only if the ion both loses a metal and gains one. Changing places with an O was hardly searched. A hop may only cross the void that it's in, and leaving that can take several times as much, so the lowest doesn't show how mobile it is. Its hops were aimed at places between the film's atoms. Most leave its own site vacant, though an O may move in. Those by way of a second vacancy, which may be far lower, weren't searched. A hop's barrier is r²SCAN's highest saddle over the start, with no zero-point energy or correction for images. Where it has several, those within 0.1 eV of that one were tested too, and some lower ones, as where its prefactor is large. Its rate adds the waiting time over any of them that lengthens the wait by a quarter or more in some method. An untested one may still be the slowest. A rate is along that one way, and counts no time in any minimum but the start. A hop's end may fall further. A single hop may be undone, so these aren't the activation energies of diffusion. A hop is a site's lowest of its sort in r²SCAN, even where the defect would sooner ionise. A site has no value where none of that sort was converged, and may have none where its search suggests a lower one, so those that have one needn't be typical. Nor has it one in a method in which the hop is shallow, with a filled level at its start or a counted saddle over the conduction edge or within 0.3 eV of it. Of a site's hops that end with the same sort of bonds among anions, only the lowest counts, and none does where a lower way was left unjoined. Rates are from harmonic transition-state theory with quantum modes and no thermal expansion, times Skodje and Truhlar's tunnelling factor for a parabolic barrier. A prefactor is one saddle's rate divided by exp(−barrier/kT), so it includes the zero-point energy, which the barrier leaves out. Every method's rate has r²SCAN's prefactor, in which any other mode within 15 cm⁻¹ of zero counts as 15. Two sites that lead to one form and hop count once. The methods share their sites, so they can agree on a difference that is only the sites' scatter. At 14 sites of seven such defects in two compositions, r²SCAN's search was repeated with about twice the starts and paths. Two, of F and Cl in an O's place, found lower starts and hadn't ended. Of the others' 14 lowest barriers, eight stayed within 0.05 eV, and six fell, by 3 to 23%, so a lower hop is often missed. Converged again in cells four times as large, in r²SCAN at the lower cutoff, 13 barriers moved by 0.06 eV (root mean square; 4% of their mean), and one of them by about 20%. Another, which moves 26 atoms, didn't converge there. At the same structures, 94 r²SCAN barriers, none of them O₂'s, differed in VASP by 0.05 eV (root mean square; 4% of their mean), and the oxide ion's by 9%. Against the RPA at the same structures, 131 barriers of F, Cl, N₂ and the oxide ion differed by 8% in r²SCAN, 4% in HSE06, 5% in DD-PBE0 and 14% in HISS (root mean squares, over their mean of 1.3 eV). These defects' prefactors weren't tested, and nor was the harmonic approximation. We know of no measured barrier or rate that is surely this defect's, so these values are unchecked."], "members": [{"member": "In:Ga:Zn = 0:1:0, cooled at 10 K/ps", "note": "Over 8 of 8 sites, with a standard error of about 1.46.", "r²SCAN": 4.6, "HSE06": 4.4, "DD-PBE0": 4.1, "HISS": 3.5, "HSE06, relaxed": 4.4}, {"member": "In:Ga:Zn = 0:5:1, cooled at 10 K/ps", "note": "Over 8 of 8 sites, with a standard error of about 2.69.", "r²SCAN": 0.7, "HSE06": 0.6, "DD-PBE0": 0.6, "HISS": 0.5, "HSE06, relaxed": 0.6}, {"member": "In:Ga:Zn = 0:2:1, cooled at 10 K/ps", "note": "Over 8 of 8 sites, with a standard error of about 2.45.", "r²SCAN": 0.8, "HSE06": 0.2, "DD-PBE0": -0.3, "HISS": -1.4, "HSE06, relaxed": 0.2}, {"member": "In:Ga:Zn = 0:1:1, cooled at 10 K/ps", "note": "Over 8 of 8 sites, with a standard error of about 1.53.", "r²SCAN": 1.7, "HSE06": 1.4, "DD-PBE0": 1.2, "HISS": 0.4, "HSE06, relaxed": 1.5}, {"member": "In:Ga:Zn = 0:1:2, cooled at 30 K/ps", "note": "Over 6 of 7 sites, with a standard error of about 1.52.", "r²SCAN": 0.3, "HSE06": -0.4, "DD-PBE0": -0.8, "HISS": -1.9, "HSE06, relaxed": -0.4}, {"member": "In:Ga:Zn = 0:1:5, cooled at 30 K/ps", "note": "Over 6 of 7 sites, with a standard error of about 3.08.", "r²SCAN": -0.7, "HSE06": -1.2, "DD-PBE0": -1.3, "HISS": -1.6, "HSE06, relaxed": -1.2}], "agreement": {"margin": 4.35, "all methods": {"on_each_member's_sign": {"agree": 0, "disagree": 0, "too_close_to_tell": 6}, "on_each_pair's_order": {"agree": 1, "disagree": 0, "too_close_to_tell": 14}}, "HSE06 against r²SCAN": {"on_each_member's_sign": {"agree": 1, "disagree": 0, "too_close_to_tell": 5}, "on_each_pair's_order": {"agree": 1, "disagree": 0, "too_close_to_tell": 14}, "mean_difference": -0.4, "mean_absolute_difference_as_percent_of_the_mean_size": null, "mean_absolute_difference_in_changes_between_members_as_percent_of_their_mean_size": null}, "DD-PBE0 against r²SCAN": {"on_each_member's_sign": {"agree": 0, "disagree": 0, "too_close_to_tell": 6}, "on_each_pair's_order": {"agree": 1, "disagree": 0, "too_close_to_tell": 14}, "mean_difference": -0.65, "mean_absolute_difference_as_percent_of_the_mean_size": null, "mean_absolute_difference_in_changes_between_members_as_percent_of_their_mean_size": null}, "HISS against r²SCAN": {"on_each_member's_sign": {"agree": 0, "disagree": 0, "too_close_to_tell": 6}, "on_each_pair's_order": {"agree": 1, "disagree": 0, "too_close_to_tell": 14}, "mean_difference": -1.32, "mean_absolute_difference_as_percent_of_the_mean_size": null, "mean_absolute_difference_in_changes_between_members_as_percent_of_their_mean_size": null}, "HSE06, relaxed against r²SCAN": {"on_each_member's_sign": {"agree": 1, "disagree": 0, "too_close_to_tell": 5}, "on_each_pair's_order": {"agree": 1, "disagree": 0, "too_close_to_tell": 14}, "mean_difference": -0.383, "mean_absolute_difference_as_percent_of_the_mean_size": null, "mean_absolute_difference_in_changes_between_members_as_percent_of_their_mean_size": null}}}, {"quantity": "the mean over sites of the level (+1/−1) from the conduction edge, in eV", "methods_and_checks": ["Plane-wave PAW DFT in our DFT code, in periodic amorphous cells of about 72 metal atoms that a learned potential quenched and r²SCAN relaxed. r²SCAN found the structures, and the hybrids are single points there. DD-PBE0 has 1/ε∞ of exact exchange, and HISS is a double range-separated hybrid. Each site is an O that was chosen at random, apart from its cell's others. \"HSE06, relaxed\" is no single point, but has each structure converged again in HSE06. At each charge DFT relaxed starting structures about the site. Where a first round of those gave a form of the wanted sort, with an even number of electrons, a learned potential proposed more. The lowest form of that sort was taken, which needn't be the lowest in the cell. Where hops were searched, it then settled, step by step, into any lower minimum that it reaches with its charge kept, either over less than 0.2 eV or, if that minimum is no hop away, by a way no higher than its lowest hop. The film wasn't annealed about it. At +1 it's the ion Cl⁻ at the chosen O's site, or within 2.5 Å of it. At −1, r²SCAN searched for a form that traps two further electrons on metals, of which one lies within 4.2 Å of that site or of the ion. Where there is none, or the level (+1/−1) lies over the conduction edge, it's a shallow donor as far as this search shows, and any such trap is at most metastable. Its starts had the ion at or beside its site, so that form and level are for an ion that has had no time to diffuse away. Parting into a neutral vacancy and a distant ion is often lower, and is estimated apart, where both were calculated. That adds the vacancy's formation energy to that of the added ion that is its cell's lowest in r²SCAN, with no interaction or barrier. Charge 0 wasn't searched, since all three traps of one electron that we tested gave it to the band in a larger cell. A formation energy has the Fermi level at the same method's conduction edge, counts Cl from ½Cl₂ and O from ½O₂ at rest, and has Kumagai and Oba's correction for a charge's images. A level (q/q′) is the Fermi level at which those charges' lowest forms tie. Unless they say otherwise, levels are counted from the same method's conduction edge in the perfect cell, with its atoms at rest, so a positive one is in the band. The valence edge is that cell's highest filled level, and a level under it means that the holes would rather be in the band. Two charges' forms may lie at different places, and what is calculated from both then includes the energy of that move. A site that has no such form, as one that traps nothing, has no value. Two sites that lead to one form count once. The methods share their sites, so they can agree on a difference that is only the sites' scatter. At 30 sites of ten such defects in three compositions, r²SCAN's search was repeated with up to twice the starts and other random shakes. Of their 55 forms, 51 kept their energy within 0.05 eV. The other four differed by 0.3 to 0.5 eV (20 to 35% of r²SCAN's mean gap), two each way, so a search can miss a lower form. The two that fell were among the five traps beside F or Cl, so the level (+1/−1) may well be too high, there by 0.15 eV. In cells four times as large, relaxed again in r²SCAN at the lower cutoff and with no new search, 55 formation energies moved by 0.13 eV, and 39 levels by 0.12 (root mean squares; both about 9% of that gap). Those of charged added O, of two holes and of two trapped electrons moved by up to 0.5. At the same structures, 16 r²SCAN levels differed in VASP by 0.04 eV, and 47 formation energies by 0.08 (root mean squares; 3 and 6% of that gap). At 15 sites this defect's formation energy at +1 was higher there, by 0.13 eV (9%) on average, for a reason that we haven't traced. From each method's conduction edge, 27 two-electron levels of added O, and of N, F or Cl in an O's place, lay on average 0.60 eV higher in r²SCAN than in the RPA with G₀W₀'s edge, and 0.42 higher in HSE06 (20 and 14% of G₀W₀'s gap). DD-PBE0's and HISS's differed from the RPA's by 2 and 4% of it (root mean squares). No energy or level of this defect in an amorphous film was compared with a measurement, so those and their trends with composition are unchecked. In crystals, the enthalpies of making ZnCl₂, GaCl₃ and InCl₃ from their metals' oxides and Cl₂, with O₂ given off, were compared with measured ones, at 298 K and with r²SCAN's harmonic modes. HSE06's were 0.06 eV off for each Cl (a root mean square; 25% of these small enthalpies), within our bar of 0.2 eV, r²SCAN's 28%, DD-PBE0's 24% and HISS's 9%. HSE06's changes between metals were off by 12% of the measured changes, within our bar of 50%. None has dispersion, which would lower these open crystals, so errors may cancel there. HSE06's gap of amorphous InGaZnO₄ is 21% under measured ones, and DD-PBE0's and HISS's are 8 to 9% over."], "members": [{"member": "In:Ga:Zn = 0:1:0, cooled at 10 K/ps", "note": "Over 8 of 8 sites, with a standard error of about 0.07. Hops were searched at 7 sites, which lets a form settle lower.", "r²SCAN": 0.26, "HSE06": 0.01, "DD-PBE0": -0.5, "HISS": -0.31, "HSE06, relaxed": -0.02}, {"member": "In:Ga:Zn = 0:5:1, cooled at 10 K/ps", "note": "Over 8 of 8 sites, with a standard error of about 0.13. Hops were searched at 8 sites, which lets a form settle lower.", "r²SCAN": 0.22, "HSE06": -0.01, "DD-PBE0": -0.52, "HISS": -0.31, "HSE06, relaxed": -0.04}, {"member": "In:Ga:Zn = 0:2:1, cooled at 10 K/ps", "note": "Over 7 of 8 sites, with a standard error of about 0.14. At 1 of the 7 the trap is shallow in r²SCAN, and a larger cell may not hold it. Hops were searched at 8 sites, which lets a form settle lower.", "r²SCAN": 0.38, "HSE06": 0.13, "DD-PBE0": -0.38, "HISS": -0.14, "HSE06, relaxed": 0.11}, {"member": "In:Ga:Zn = 0:1:1, cooled at 10 K/ps", "note": "Over 8 of 8 sites, with a standard error of about 0.07. At 2 of the 8 the trap is shallow in r²SCAN, and a larger cell may not hold it. Hops were searched at 8 sites, which lets a form settle lower.", "r²SCAN": 0.39, "HSE06": 0.12, "DD-PBE0": -0.39, "HISS": -0.21, "HSE06, relaxed": 0.1}, {"member": "In:Ga:Zn = 0:1:2, cooled at 30 K/ps", "note": "Over 7 of 7 sites, with a standard error of about 0.12. At 5 of the 7 the trap is shallow in r²SCAN, and a larger cell may not hold it. Hops were searched at 7 sites, which lets a form settle lower.", "r²SCAN": 0.52, "HSE06": 0.28, "DD-PBE0": -0.18, "HISS": 0.03, "HSE06, relaxed": 0.27}, {"member": "In:Ga:Zn = 0:1:5, cooled at 30 K/ps", "note": "Over 7 of 7 sites, with a standard error of about 0.17. At 4 of the 7 the trap is shallow in r²SCAN, and a larger cell may not hold it. Hops were searched at 7 sites, which lets a form settle lower.", "r²SCAN": 0.69, "HSE06": 0.46, "DD-PBE0": 0.03, "HISS": 0.2, "HSE06, relaxed": 0.44}], "agreement": {"margin": 0.24, "all methods": {"on_each_member's_sign": {"agree": 0, "disagree": 3, "too_close_to_tell": 3}, "on_each_pair's_order": {"agree": 6, "disagree": 0, "too_close_to_tell": 9}}, "HSE06 against r²SCAN": {"on_each_member's_sign": {"agree": 2, "disagree": 0, "too_close_to_tell": 4}, "on_each_pair's_order": {"agree": 6, "disagree": 0, "too_close_to_tell": 9}, "mean_difference": -0.245, "mean_absolute_difference_as_percent_of_the_mean_size": 59.8, "mean_absolute_difference_in_changes_between_members_as_percent_of_their_mean_size": null}, "DD-PBE0 against r²SCAN": {"on_each_member's_sign": {"agree": 0, "disagree": 3, "too_close_to_tell": 3}, "on_each_pair's_order": {"agree": 6, "disagree": 0, "too_close_to_tell": 9}, "mean_difference": -0.733, "mean_absolute_difference_as_percent_of_the_mean_size": 178.9, "mean_absolute_difference_in_changes_between_members_as_percent_of_their_mean_size": null}, "HISS against r²SCAN": {"on_each_member's_sign": {"agree": 0, "disagree": 1, "too_close_to_tell": 5}, "on_each_pair's_order": {"agree": 6, "disagree": 0, "too_close_to_tell": 9}, "mean_difference": -0.533, "mean_absolute_difference_as_percent_of_the_mean_size": 130.1, "mean_absolute_difference_in_changes_between_members_as_percent_of_their_mean_size": null}, "HSE06, relaxed against r²SCAN": {"on_each_member's_sign": {"agree": 2, "disagree": 0, "too_close_to_tell": 4}, "on_each_pair's_order": {"agree": 6, "disagree": 0, "too_close_to_tell": 9}, "mean_difference": -0.267, "mean_absolute_difference_as_percent_of_the_mean_size": 65.0, "mean_absolute_difference_in_changes_between_members_as_percent_of_their_mean_size": null}}}, {"quantity": "the mean over sites of the formation energy at charge +1, in eV", "methods_and_checks": ["Plane-wave PAW DFT in our DFT code, in periodic amorphous cells of about 72 metal atoms that a learned potential quenched and r²SCAN relaxed. r²SCAN found the structures, and the hybrids are single points there. DD-PBE0 has 1/ε∞ of exact exchange, and HISS is a double range-separated hybrid. Each site is an O that was chosen at random, apart from its cell's others. \"HSE06, relaxed\" is no single point, but has each structure converged again in HSE06. At each charge DFT relaxed starting structures about the site. Where a first round of those gave a form of the wanted sort, with an even number of electrons, a learned potential proposed more. The lowest form of that sort was taken, which needn't be the lowest in the cell. Where hops were searched, it then settled, step by step, into any lower minimum that it reaches with its charge kept, either over less than 0.2 eV or, if that minimum is no hop away, by a way no higher than its lowest hop. The film wasn't annealed about it. At +1 it's the ion Cl⁻ at the chosen O's site, or within 2.5 Å of it. At −1, r²SCAN searched for a form that traps two further electrons on metals, of which one lies within 4.2 Å of that site or of the ion. Where there is none, or the level (+1/−1) lies over the conduction edge, it's a shallow donor as far as this search shows, and any such trap is at most metastable. Its starts had the ion at or beside its site, so that form and level are for an ion that has had no time to diffuse away. Parting into a neutral vacancy and a distant ion is often lower, and is estimated apart, where both were calculated. That adds the vacancy's formation energy to that of the added ion that is its cell's lowest in r²SCAN, with no interaction or barrier. Charge 0 wasn't searched, since all three traps of one electron that we tested gave it to the band in a larger cell. A formation energy has the Fermi level at the same method's conduction edge, counts Cl from ½Cl₂ and O from ½O₂ at rest, and has Kumagai and Oba's correction for a charge's images. A level (q/q′) is the Fermi level at which those charges' lowest forms tie. Unless they say otherwise, levels are counted from the same method's conduction edge in the perfect cell, with its atoms at rest, so a positive one is in the band. The valence edge is that cell's highest filled level, and a level under it means that the holes would rather be in the band. Two charges' forms may lie at different places, and what is calculated from both then includes the energy of that move. A site that has no such form, as one that traps nothing, has no value. Two sites that lead to one form count once. The methods share their sites, so they can agree on a difference that is only the sites' scatter. At 30 sites of ten such defects in three compositions, r²SCAN's search was repeated with up to twice the starts and other random shakes. Of their 55 forms, 51 kept their energy within 0.05 eV. The other four differed by 0.3 to 0.5 eV (20 to 35% of r²SCAN's mean gap), two each way, so a search can miss a lower form. The two that fell were among the five traps beside F or Cl, so the level (+1/−1) may well be too high, there by 0.15 eV. In cells four times as large, relaxed again in r²SCAN at the lower cutoff and with no new search, 55 formation energies moved by 0.13 eV, and 39 levels by 0.12 (root mean squares; both about 9% of that gap). Those of charged added O, of two holes and of two trapped electrons moved by up to 0.5. At the same structures, 16 r²SCAN levels differed in VASP by 0.04 eV, and 47 formation energies by 0.08 (root mean squares; 3 and 6% of that gap). At 15 sites this defect's formation energy at +1 was higher there, by 0.13 eV (9%) on average, for a reason that we haven't traced. From each method's conduction edge, 27 two-electron levels of added O, and of N, F or Cl in an O's place, lay on average 0.60 eV higher in r²SCAN than in the RPA with G₀W₀'s edge, and 0.42 higher in HSE06 (20 and 14% of G₀W₀'s gap). DD-PBE0's and HISS's differed from the RPA's by 2 and 4% of it (root mean squares). No energy or level of this defect in an amorphous film was compared with a measurement, so those and their trends with composition are unchecked. In crystals, the enthalpies of making ZnCl₂, GaCl₃ and InCl₃ from their metals' oxides and Cl₂, with O₂ given off, were compared with measured ones, at 298 K and with r²SCAN's harmonic modes. HSE06's were 0.06 eV off for each Cl (a root mean square; 25% of these small enthalpies), within our bar of 0.2 eV, r²SCAN's 28%, DD-PBE0's 24% and HISS's 9%. HSE06's changes between metals were off by 12% of the measured changes, within our bar of 50%. None has dispersion, which would lower these open crystals, so errors may cancel there. HSE06's gap of amorphous InGaZnO₄ is 21% under measured ones, and DD-PBE0's and HISS's are 8 to 9% over."], "members": [{"member": "In:Ga:Zn = 0:1:0, cooled at 10 K/ps", "note": "Over 8 of 8 sites, with a standard error of about 0.14. Hops were searched at 7 sites, which lets a form settle lower.", "r²SCAN": 3.13, "HSE06": 3.49, "DD-PBE0": 4.0, "HISS": 3.97, "HSE06, relaxed": 3.52}, {"member": "In:Ga:Zn = 0:5:1, cooled at 10 K/ps", "note": "Over 8 of 8 sites, with a standard error of about 0.21. Hops were searched at 8 sites, which lets a form settle lower.", "r²SCAN": 2.84, "HSE06": 3.21, "DD-PBE0": 3.73, "HISS": 3.7, "HSE06, relaxed": 3.23}, {"member": "In:Ga:Zn = 0:2:1, cooled at 10 K/ps", "note": "Over 8 of 8 sites, with a standard error of about 0.20. Hops were searched at 8 sites, which lets a form settle lower.", "r²SCAN": 2.17, "HSE06": 2.58, "DD-PBE0": 3.11, "HISS": 3.04, "HSE06, relaxed": 2.61}, {"member": "In:Ga:Zn = 0:1:1, cooled at 10 K/ps", "note": "Over 8 of 8 sites, with a standard error of about 0.12. Hops were searched at 8 sites, which lets a form settle lower.", "r²SCAN": 1.87, "HSE06": 2.33, "DD-PBE0": 2.84, "HISS": 2.82, "HSE06, relaxed": 2.34}, {"member": "In:Ga:Zn = 0:1:2, cooled at 30 K/ps", "note": "Over 7 of 7 sites, with a standard error of about 0.15. Hops were searched at 7 sites, which lets a form settle lower.", "r²SCAN": 1.49, "HSE06": 1.91, "DD-PBE0": 2.38, "HISS": 2.34, "HSE06, relaxed": 1.92}, {"member": "In:Ga:Zn = 0:1:5, cooled at 30 K/ps", "note": "Over 7 of 7 sites, with a standard error of about 0.26. Hops were searched at 7 sites, which lets a form settle lower.", "r²SCAN": 1.08, "HSE06": 1.5, "DD-PBE0": 1.93, "HISS": 1.94, "HSE06, relaxed": 1.51}], "agreement": {"margin": 0.37, "all methods": {"on_each_member's_sign": {"agree": 6, "disagree": 0}, "on_each_pair's_order": {"agree": 13, "disagree": 0, "too_close_to_tell": 2}}, "HSE06 against r²SCAN": {"on_each_member's_sign": {"agree": 6, "disagree": 0}, "on_each_pair's_order": {"agree": 13, "disagree": 0, "too_close_to_tell": 2}, "mean_difference": 0.407, "mean_absolute_difference_as_percent_of_the_mean_size": 19.4, "mean_absolute_difference_in_changes_between_members_as_percent_of_their_mean_size": 4.5}, "DD-PBE0 against r²SCAN": {"on_each_member's_sign": {"agree": 6, "disagree": 0}, "on_each_pair's_order": {"agree": 13, "disagree": 0, "too_close_to_tell": 2}, "mean_difference": 0.902, "mean_absolute_difference_as_percent_of_the_mean_size": 43.0, "mean_absolute_difference_in_changes_between_members_as_percent_of_their_mean_size": 5.5}, "HISS against r²SCAN": {"on_each_member's_sign": {"agree": 6, "disagree": 0}, "on_each_pair's_order": {"agree": 13, "disagree": 0, "too_close_to_tell": 2}, "mean_difference": 0.872, "mean_absolute_difference_as_percent_of_the_mean_size": 41.6, "mean_absolute_difference_in_changes_between_members_as_percent_of_their_mean_size": 4.2}, "HSE06, relaxed against r²SCAN": {"on_each_member's_sign": {"agree": 6, "disagree": 0}, "on_each_pair's_order": {"agree": 13, "disagree": 0, "too_close_to_tell": 2}, "mean_difference": 0.425, "mean_absolute_difference_as_percent_of_the_mean_size": 20.3, "mean_absolute_difference_in_changes_between_members_as_percent_of_their_mean_size": 3.8}}}, {"quantity": "the mean over sites of the formation energy at charge −1, in eV", "methods_and_checks": ["Plane-wave PAW DFT in our DFT code, in periodic amorphous cells of about 72 metal atoms that a learned potential quenched and r²SCAN relaxed. r²SCAN found the structures, and the hybrids are single points there. DD-PBE0 has 1/ε∞ of exact exchange, and HISS is a double range-separated hybrid. Each site is an O that was chosen at random, apart from its cell's others. \"HSE06, relaxed\" is no single point, but has each structure converged again in HSE06. At each charge DFT relaxed starting structures about the site. Where a first round of those gave a form of the wanted sort, with an even number of electrons, a learned potential proposed more. The lowest form of that sort was taken, which needn't be the lowest in the cell. Where hops were searched, it then settled, step by step, into any lower minimum that it reaches with its charge kept, either over less than 0.2 eV or, if that minimum is no hop away, by a way no higher than its lowest hop. The film wasn't annealed about it. At +1 it's the ion Cl⁻ at the chosen O's site, or within 2.5 Å of it. At −1, r²SCAN searched for a form that traps two further electrons on metals, of which one lies within 4.2 Å of that site or of the ion. Where there is none, or the level (+1/−1) lies over the conduction edge, it's a shallow donor as far as this search shows, and any such trap is at most metastable. Its starts had the ion at or beside its site, so that form and level are for an ion that has had no time to diffuse away. Parting into a neutral vacancy and a distant ion is often lower, and is estimated apart, where both were calculated. That adds the vacancy's formation energy to that of the added ion that is its cell's lowest in r²SCAN, with no interaction or barrier. Charge 0 wasn't searched, since all three traps of one electron that we tested gave it to the band in a larger cell. A formation energy has the Fermi level at the same method's conduction edge, counts Cl from ½Cl₂ and O from ½O₂ at rest, and has Kumagai and Oba's correction for a charge's images. A level (q/q′) is the Fermi level at which those charges' lowest forms tie. Unless they say otherwise, levels are counted from the same method's conduction edge in the perfect cell, with its atoms at rest, so a positive one is in the band. The valence edge is that cell's highest filled level, and a level under it means that the holes would rather be in the band. Two charges' forms may lie at different places, and what is calculated from both then includes the energy of that move. A site that has no such form, as one that traps nothing, has no value. Two sites that lead to one form count once. The methods share their sites, so they can agree on a difference that is only the sites' scatter. At 30 sites of ten such defects in three compositions, r²SCAN's search was repeated with up to twice the starts and other random shakes. Of their 55 forms, 51 kept their energy within 0.05 eV. The other four differed by 0.3 to 0.5 eV (20 to 35% of r²SCAN's mean gap), two each way, so a search can miss a lower form. The two that fell were among the five traps beside F or Cl, so the level (+1/−1) may well be too high, there by 0.15 eV. In cells four times as large, relaxed again in r²SCAN at the lower cutoff and with no new search, 55 formation energies moved by 0.13 eV, and 39 levels by 0.12 (root mean squares; both about 9% of that gap). Those of charged added O, of two holes and of two trapped electrons moved by up to 0.5. At the same structures, 16 r²SCAN levels differed in VASP by 0.04 eV, and 47 formation energies by 0.08 (root mean squares; 3 and 6% of that gap). At 15 sites this defect's formation energy at +1 was higher there, by 0.13 eV (9%) on average, for a reason that we haven't traced. From each method's conduction edge, 27 two-electron levels of added O, and of N, F or Cl in an O's place, lay on average 0.60 eV higher in r²SCAN than in the RPA with G₀W₀'s edge, and 0.42 higher in HSE06 (20 and 14% of G₀W₀'s gap). DD-PBE0's and HISS's differed from the RPA's by 2 and 4% of it (root mean squares). No energy or level of this defect in an amorphous film was compared with a measurement, so those and their trends with composition are unchecked. In crystals, the enthalpies of making ZnCl₂, GaCl₃ and InCl₃ from their metals' oxides and Cl₂, with O₂ given off, were compared with measured ones, at 298 K and with r²SCAN's harmonic modes. HSE06's were 0.06 eV off for each Cl (a root mean square; 25% of these small enthalpies), within our bar of 0.2 eV, r²SCAN's 28%, DD-PBE0's 24% and HISS's 9%. HSE06's changes between metals were off by 12% of the measured changes, within our bar of 50%. None has dispersion, which would lower these open crystals, so errors may cancel there. HSE06's gap of amorphous InGaZnO₄ is 21% under measured ones, and DD-PBE0's and HISS's are 8 to 9% over."], "members": [{"member": "In:Ga:Zn = 0:1:0, cooled at 10 K/ps", "note": "Over 8 of 8 sites, with a standard error of about 0.23. Hops were searched at 7 sites, which lets a form settle lower.", "r²SCAN": 3.65, "HSE06": 3.52, "DD-PBE0": 3.0, "HISS": 3.34, "HSE06, relaxed": 3.49}, {"member": "In:Ga:Zn = 0:5:1, cooled at 10 K/ps", "note": "Over 8 of 8 sites, with a standard error of about 0.28. Hops were searched at 8 sites, which lets a form settle lower.", "r²SCAN": 3.28, "HSE06": 3.19, "DD-PBE0": 2.7, "HISS": 3.08, "HSE06, relaxed": 3.16}, {"member": "In:Ga:Zn = 0:2:1, cooled at 10 K/ps", "note": "Over 7 of 8 sites, with a standard error of about 0.19. At 1 of the 7 the trap is shallow in r²SCAN, and a larger cell may not hold it. Hops were searched at 8 sites, which lets a form settle lower.", "r²SCAN": 2.98, "HSE06": 2.9, "DD-PBE0": 2.39, "HISS": 2.81, "HSE06, relaxed": 2.88}, {"member": "In:Ga:Zn = 0:1:1, cooled at 10 K/ps", "note": "Over 8 of 8 sites, with a standard error of about 0.15. At 2 of the 8 the trap is shallow in r²SCAN, and a larger cell may not hold it. Hops were searched at 8 sites, which lets a form settle lower.", "r²SCAN": 2.65, "HSE06": 2.57, "DD-PBE0": 2.07, "HISS": 2.41, "HSE06, relaxed": 2.54}, {"member": "In:Ga:Zn = 0:1:2, cooled at 30 K/ps", "note": "Over 7 of 7 sites, with a standard error of about 0.30. At 5 of the 7 the trap is shallow in r²SCAN, and a larger cell may not hold it. Hops were searched at 7 sites, which lets a form settle lower.", "r²SCAN": 2.52, "HSE06": 2.48, "DD-PBE0": 2.01, "HISS": 2.4, "HSE06, relaxed": 2.45}, {"member": "In:Ga:Zn = 0:1:5, cooled at 30 K/ps", "note": "Over 7 of 7 sites, with a standard error of about 0.23. At 4 of the 7 the trap is shallow in r²SCAN, and a larger cell may not hold it. Hops were searched at 7 sites, which lets a form settle lower.", "r²SCAN": 2.47, "HSE06": 2.41, "DD-PBE0": 1.99, "HISS": 2.35, "HSE06, relaxed": 2.39}], "agreement": {"margin": 0.43, "all methods": {"on_each_member's_sign": {"agree": 6, "disagree": 0}, "on_each_pair's_order": {"agree": 7, "disagree": 0, "too_close_to_tell": 8}}, "HSE06 against r²SCAN": {"on_each_member's_sign": {"agree": 6, "disagree": 0}, "on_each_pair's_order": {"agree": 8, "disagree": 0, "too_close_to_tell": 7}, "mean_difference": -0.08, "mean_absolute_difference_as_percent_of_the_mean_size": 2.7, "mean_absolute_difference_in_changes_between_members_as_percent_of_their_mean_size": 6.3}, "DD-PBE0 against r²SCAN": {"on_each_member's_sign": {"agree": 6, "disagree": 0}, "on_each_pair's_order": {"agree": 7, "disagree": 0, "too_close_to_tell": 8}, "mean_difference": -0.565, "mean_absolute_difference_as_percent_of_the_mean_size": 19.3, "mean_absolute_difference_in_changes_between_members_as_percent_of_their_mean_size": 12.8}, "HISS against r²SCAN": {"on_each_member's_sign": {"agree": 6, "disagree": 0}, "on_each_pair's_order": {"agree": 8, "disagree": 0, "too_close_to_tell": 7}, "mean_difference": -0.193, "mean_absolute_difference_as_percent_of_the_mean_size": 6.6, "mean_absolute_difference_in_changes_between_members_as_percent_of_their_mean_size": 15.7}, "HSE06, relaxed against r²SCAN": {"on_each_member's_sign": {"agree": 6, "disagree": 0}, "on_each_pair's_order": {"agree": 8, "disagree": 0, "too_close_to_tell": 7}, "mean_difference": -0.107, "mean_absolute_difference_as_percent_of_the_mean_size": 3.6, "mean_absolute_difference_in_changes_between_members_as_percent_of_their_mean_size": 6.8}}}, {"quantity": "the mean over sites of the Fermi level at which the ion at charge +1 would take two electrons and part into a neutral vacancy and a distant ion, from the conduction edge, in eV", "methods_and_checks": ["Plane-wave PAW DFT in our DFT code, in periodic amorphous cells of about 72 metal atoms that a learned potential quenched and r²SCAN relaxed. r²SCAN found the structures, and the hybrids are single points there. DD-PBE0 has 1/ε∞ of exact exchange, and HISS is a double range-separated hybrid. Each site is an O that was chosen at random, apart from its cell's others. \"HSE06, relaxed\" is no single point, but has each structure converged again in HSE06. At each charge DFT relaxed starting structures about the site. Where a first round of those gave a form of the wanted sort, with an even number of electrons, a learned potential proposed more. The lowest form of that sort was taken, which needn't be the lowest in the cell. Where hops were searched, it then settled, step by step, into any lower minimum that it reaches with its charge kept, either over less than 0.2 eV or, if that minimum is no hop away, by a way no higher than its lowest hop. The film wasn't annealed about it. At +1 it's the ion Cl⁻ at the chosen O's site, or within 2.5 Å of it. At −1, r²SCAN searched for a form that traps two further electrons on metals, of which one lies within 4.2 Å of that site or of the ion. Where there is none, or the level (+1/−1) lies over the conduction edge, it's a shallow donor as far as this search shows, and any such trap is at most metastable. Its starts had the ion at or beside its site, so that form and level are for an ion that has had no time to diffuse away. Parting into a neutral vacancy and a distant ion is often lower, and is estimated apart, where both were calculated. That adds the vacancy's formation energy to that of the added ion that is its cell's lowest in r²SCAN, with no interaction or barrier. Charge 0 wasn't searched, since all three traps of one electron that we tested gave it to the band in a larger cell. A formation energy has the Fermi level at the same method's conduction edge, counts Cl from ½Cl₂ and O from ½O₂ at rest, and has Kumagai and Oba's correction for a charge's images. A level (q/q′) is the Fermi level at which those charges' lowest forms tie. Unless they say otherwise, levels are counted from the same method's conduction edge in the perfect cell, with its atoms at rest, so a positive one is in the band. The valence edge is that cell's highest filled level, and a level under it means that the holes would rather be in the band. Two charges' forms may lie at different places, and what is calculated from both then includes the energy of that move. A site that has no such form, as one that traps nothing, has no value. Two sites that lead to one form count once. The methods share their sites, so they can agree on a difference that is only the sites' scatter. At 30 sites of ten such defects in three compositions, r²SCAN's search was repeated with up to twice the starts and other random shakes. Of their 55 forms, 51 kept their energy within 0.05 eV. The other four differed by 0.3 to 0.5 eV (20 to 35% of r²SCAN's mean gap), two each way, so a search can miss a lower form. The two that fell were among the five traps beside F or Cl, so the level (+1/−1) may well be too high, there by 0.15 eV. In cells four times as large, relaxed again in r²SCAN at the lower cutoff and with no new search, 55 formation energies moved by 0.13 eV, and 39 levels by 0.12 (root mean squares; both about 9% of that gap). Those of charged added O, of two holes and of two trapped electrons moved by up to 0.5. At the same structures, 16 r²SCAN levels differed in VASP by 0.04 eV, and 47 formation energies by 0.08 (root mean squares; 3 and 6% of that gap). At 15 sites this defect's formation energy at +1 was higher there, by 0.13 eV (9%) on average, for a reason that we haven't traced. From each method's conduction edge, 27 two-electron levels of added O, and of N, F or Cl in an O's place, lay on average 0.60 eV higher in r²SCAN than in the RPA with G₀W₀'s edge, and 0.42 higher in HSE06 (20 and 14% of G₀W₀'s gap). DD-PBE0's and HISS's differed from the RPA's by 2 and 4% of it (root mean squares). No energy or level of this defect in an amorphous film was compared with a measurement, so those and their trends with composition are unchecked. In crystals, the enthalpies of making ZnCl₂, GaCl₃ and InCl₃ from their metals' oxides and Cl₂, with O₂ given off, were compared with measured ones, at 298 K and with r²SCAN's harmonic modes. HSE06's were 0.06 eV off for each Cl (a root mean square; 25% of these small enthalpies), within our bar of 0.2 eV, r²SCAN's 28%, DD-PBE0's 24% and HISS's 9%. HSE06's changes between metals were off by 12% of the measured changes, within our bar of 50%. None has dispersion, which would lower these open crystals, so errors may cancel there. HSE06's gap of amorphous InGaZnO₄ is 21% under measured ones, and DD-PBE0's and HISS's are 8 to 9% over."], "members": [{"member": "In:Ga:Zn = 0:1:0, cooled at 10 K/ps", "note": "Over 7 of 8 sites, with a standard error of about 0.05. Hops were searched at 7 sites, which lets a form settle lower.", "r²SCAN": -0.14, "HSE06": -0.38, "DD-PBE0": -0.89, "HISS": -0.7, "HSE06, relaxed": -0.41}, {"member": "In:Ga:Zn = 0:5:1, cooled at 10 K/ps", "note": "Over 7 of 8 sites, with a standard error of about 0.13. Hops were searched at 8 sites, which lets a form settle lower.", "r²SCAN": -0.13, "HSE06": -0.38, "DD-PBE0": -0.93, "HISS": -0.77, "HSE06, relaxed": -0.41}, {"member": "In:Ga:Zn = 0:2:1, cooled at 10 K/ps", "note": "Over 8 of 8 sites, with a standard error of about 0.13. Hops were searched at 8 sites, which lets a form settle lower.", "r²SCAN": 0.28, "HSE06": 0.04, "DD-PBE0": -0.48, "HISS": -0.24, "HSE06, relaxed": 0.02}, {"member": "In:Ga:Zn = 0:1:1, cooled at 10 K/ps", "note": "Over 8 of 8 sites, with a standard error of about 0.14. Hops were searched at 8 sites, which lets a form settle lower.", "r²SCAN": 0.33, "HSE06": 0.07, "DD-PBE0": -0.44, "HISS": -0.24, "HSE06, relaxed": 0.05}, {"member": "In:Ga:Zn = 0:1:2, cooled at 30 K/ps", "note": "Over 5 of 7 sites, with a standard error of about 0.09. Those that have it needn't be typical. Hops were searched at 7 sites, which lets a form settle lower.", "r²SCAN": 0.3, "HSE06": 0.05, "DD-PBE0": -0.43, "HISS": -0.24, "HSE06, relaxed": 0.03}, {"member": "In:Ga:Zn = 0:1:5, cooled at 30 K/ps", "note": "Over 6 of 7 sites, with a standard error of about 0.12. Hops were searched at 7 sites, which lets a form settle lower.", "r²SCAN": 0.48, "HSE06": 0.24, "DD-PBE0": -0.18, "HISS": -0.02, "HSE06, relaxed": 0.23}], "agreement": {"margin": 0.19, "all methods": {"on_each_member's_sign": {"agree": 0, "disagree": 3, "too_close_to_tell": 3}, "on_each_pair's_order": {"agree": 9, "disagree": 0, "too_close_to_tell": 6}}, "HSE06 against r²SCAN": {"on_each_member's_sign": {"agree": 1, "disagree": 0, "too_close_to_tell": 5}, "on_each_pair's_order": {"agree": 9, "disagree": 0, "too_close_to_tell": 6}, "mean_difference": -0.247, "mean_absolute_difference_as_percent_of_the_mean_size": 89.2, "mean_absolute_difference_in_changes_between_members_as_percent_of_their_mean_size": 3.1}, "DD-PBE0 against r²SCAN": {"on_each_member's_sign": {"agree": 0, "disagree": 3, "too_close_to_tell": 3}, "on_each_pair's_order": {"agree": 9, "disagree": 0, "too_close_to_tell": 6}, "mean_difference": -0.745, "mean_absolute_difference_as_percent_of_the_mean_size": 269.3, "mean_absolute_difference_in_changes_between_members_as_percent_of_their_mean_size": 18.4}, "HISS against r²SCAN": {"on_each_member's_sign": {"agree": 0, "disagree": 3, "too_close_to_tell": 3}, "on_each_pair's_order": {"agree": 9, "disagree": 0, "too_close_to_tell": 6}, "mean_difference": -0.555, "mean_absolute_difference_as_percent_of_the_mean_size": 200.6, "mean_absolute_difference_in_changes_between_members_as_percent_of_their_mean_size": 19.3}, "HSE06, relaxed against r²SCAN": {"on_each_member's_sign": {"agree": 1, "disagree": 0, "too_close_to_tell": 5}, "on_each_pair's_order": {"agree": 9, "disagree": 0, "too_close_to_tell": 6}, "mean_difference": -0.268, "mean_absolute_difference_as_percent_of_the_mean_size": 97.0, "mean_absolute_difference_in_changes_between_members_as_percent_of_their_mean_size": 4.7}}}, {"quantity": "the mean over sites of the energy of filling the same site's vacancy from ½Cl₂, from charge 0 to +1, with electrons at the conduction edge, in eV", "methods_and_checks": ["Plane-wave PAW DFT in our DFT code, in periodic amorphous cells of about 72 metal atoms that a learned potential quenched and r²SCAN relaxed. r²SCAN found the structures, and the hybrids are single points there. DD-PBE0 has 1/ε∞ of exact exchange, and HISS is a double range-separated hybrid. Each site is an O that was chosen at random, apart from its cell's others. \"HSE06, relaxed\" is no single point, but has each structure converged again in HSE06. At each charge DFT relaxed starting structures about the site. Where a first round of those gave a form of the wanted sort, with an even number of electrons, a learned potential proposed more. The lowest form of that sort was taken, which needn't be the lowest in the cell. Where hops were searched, it then settled, step by step, into any lower minimum that it reaches with its charge kept, either over less than 0.2 eV or, if that minimum is no hop away, by a way no higher than its lowest hop. The film wasn't annealed about it. At +1 it's the ion Cl⁻ at the chosen O's site, or within 2.5 Å of it. At −1, r²SCAN searched for a form that traps two further electrons on metals, of which one lies within 4.2 Å of that site or of the ion. Where there is none, or the level (+1/−1) lies over the conduction edge, it's a shallow donor as far as this search shows, and any such trap is at most metastable. Its starts had the ion at or beside its site, so that form and level are for an ion that has had no time to diffuse away. Parting into a neutral vacancy and a distant ion is often lower, and is estimated apart, where both were calculated. That adds the vacancy's formation energy to that of the added ion that is its cell's lowest in r²SCAN, with no interaction or barrier. Charge 0 wasn't searched, since all three traps of one electron that we tested gave it to the band in a larger cell. A formation energy has the Fermi level at the same method's conduction edge, counts Cl from ½Cl₂ and O from ½O₂ at rest, and has Kumagai and Oba's correction for a charge's images. A level (q/q′) is the Fermi level at which those charges' lowest forms tie. Unless they say otherwise, levels are counted from the same method's conduction edge in the perfect cell, with its atoms at rest, so a positive one is in the band. The valence edge is that cell's highest filled level, and a level under it means that the holes would rather be in the band. Two charges' forms may lie at different places, and what is calculated from both then includes the energy of that move. A site that has no such form, as one that traps nothing, has no value. Two sites that lead to one form count once. The methods share their sites, so they can agree on a difference that is only the sites' scatter. At 30 sites of ten such defects in three compositions, r²SCAN's search was repeated with up to twice the starts and other random shakes. Of their 55 forms, 51 kept their energy within 0.05 eV. The other four differed by 0.3 to 0.5 eV (20 to 35% of r²SCAN's mean gap), two each way, so a search can miss a lower form. The two that fell were among the five traps beside F or Cl, so the level (+1/−1) may well be too high, there by 0.15 eV. In cells four times as large, relaxed again in r²SCAN at the lower cutoff and with no new search, 55 formation energies moved by 0.13 eV, and 39 levels by 0.12 (root mean squares; both about 9% of that gap). Those of charged added O, of two holes and of two trapped electrons moved by up to 0.5. At the same structures, 16 r²SCAN levels differed in VASP by 0.04 eV, and 47 formation energies by 0.08 (root mean squares; 3 and 6% of that gap). At 15 sites this defect's formation energy at +1 was higher there, by 0.13 eV (9%) on average, for a reason that we haven't traced. From each method's conduction edge, 27 two-electron levels of added O, and of N, F or Cl in an O's place, lay on average 0.60 eV higher in r²SCAN than in the RPA with G₀W₀'s edge, and 0.42 higher in HSE06 (20 and 14% of G₀W₀'s gap). DD-PBE0's and HISS's differed from the RPA's by 2 and 4% of it (root mean squares). No energy or level of this defect in an amorphous film was compared with a measurement, so those and their trends with composition are unchecked. In crystals, the enthalpies of making ZnCl₂, GaCl₃ and InCl₃ from their metals' oxides and Cl₂, with O₂ given off, were compared with measured ones, at 298 K and with r²SCAN's harmonic modes. HSE06's were 0.06 eV off for each Cl (a root mean square; 25% of these small enthalpies), within our bar of 0.2 eV, r²SCAN's 28%, DD-PBE0's 24% and HISS's 9%. HSE06's changes between metals were off by 12% of the measured changes, within our bar of 50%. None has dispersion, which would lower these open crystals, so errors may cancel there. HSE06's gap of amorphous InGaZnO₄ is 21% under measured ones, and DD-PBE0's and HISS's are 8 to 9% over."], "members": [{"member": "In:Ga:Zn = 0:1:0, cooled at 10 K/ps", "note": "Over 7 of 8 sites, with a standard error of about 0.15. Hops were searched at 7 sites, which lets a form settle lower.", "r²SCAN": -0.95, "HSE06": -0.41, "DD-PBE0": -0.02, "HISS": -0.35, "HSE06, relaxed": -0.38}, {"member": "In:Ga:Zn = 0:5:1, cooled at 10 K/ps", "note": "Over 7 of 8 sites, with a standard error of about 0.25. Hops were searched at 8 sites, which lets a form settle lower.", "r²SCAN": -0.97, "HSE06": -0.38, "DD-PBE0": 0.07, "HISS": -0.17, "HSE06, relaxed": -0.35}, {"member": "In:Ga:Zn = 0:2:1, cooled at 10 K/ps", "note": "Over 8 of 8 sites, with a standard error of about 0.14. Hops were searched at 8 sites, which lets a form settle lower.", "r²SCAN": -1.95, "HSE06": -1.38, "DD-PBE0": -0.99, "HISS": -1.36, "HSE06, relaxed": -1.36}, {"member": "In:Ga:Zn = 0:1:1, cooled at 10 K/ps", "note": "Over 8 of 8 sites, with a standard error of about 0.16. Hops were searched at 8 sites, which lets a form settle lower.", "r²SCAN": -2.08, "HSE06": -1.49, "DD-PBE0": -1.09, "HISS": -1.41, "HSE06, relaxed": -1.47}, {"member": "In:Ga:Zn = 0:1:2, cooled at 30 K/ps", "note": "Over 5 of 7 sites, with a standard error of about 0.05. Those that have it needn't be typical. Hops were searched at 7 sites, which lets a form settle lower.", "r²SCAN": -2.22, "HSE06": -1.66, "DD-PBE0": -1.29, "HISS": -1.62, "HSE06, relaxed": -1.64}, {"member": "In:Ga:Zn = 0:1:5, cooled at 30 K/ps", "note": "Over 6 of 7 sites, with a standard error of about 0.19. Hops were searched at 7 sites, which lets a form settle lower.", "r²SCAN": -2.51, "HSE06": -1.93, "DD-PBE0": -1.58, "HISS": -1.89, "HSE06, relaxed": -1.91}], "agreement": {"margin": 0.36, "all methods": {"on_each_member's_sign": {"agree": 4, "disagree": 0, "too_close_to_tell": 2}, "on_each_pair's_order": {"agree": 10, "disagree": 0, "too_close_to_tell": 5}}, "HSE06 against r²SCAN": {"on_each_member's_sign": {"agree": 6, "disagree": 0}, "on_each_pair's_order": {"agree": 10, "disagree": 0, "too_close_to_tell": 5}, "mean_difference": 0.572, "mean_absolute_difference_as_percent_of_the_mean_size": 32.1, "mean_absolute_difference_in_changes_between_members_as_percent_of_their_mean_size": 3.0}, "DD-PBE0 against r²SCAN": {"on_each_member's_sign": {"agree": 4, "disagree": 0, "too_close_to_tell": 2}, "on_each_pair's_order": {"agree": 10, "disagree": 0, "too_close_to_tell": 5}, "mean_difference": 0.963, "mean_absolute_difference_as_percent_of_the_mean_size": 54.1, "mean_absolute_difference_in_changes_between_members_as_percent_of_their_mean_size": 6.5}, "HISS against r²SCAN": {"on_each_member's_sign": {"agree": 4, "disagree": 0, "too_close_to_tell": 2}, "on_each_pair's_order": {"agree": 10, "disagree": 0, "too_close_to_tell": 5}, "mean_difference": 0.647, "mean_absolute_difference_as_percent_of_the_mean_size": 36.3, "mean_absolute_difference_in_changes_between_members_as_percent_of_their_mean_size": 11.0}, "HSE06, relaxed against r²SCAN": {"on_each_member's_sign": {"agree": 5, "disagree": 0, "too_close_to_tell": 1}, "on_each_pair's_order": {"agree": 10, "disagree": 0, "too_close_to_tell": 5}, "mean_difference": 0.595, "mean_absolute_difference_as_percent_of_the_mean_size": 33.4, "mean_absolute_difference_in_changes_between_members_as_percent_of_their_mean_size": 3.0}}}, {"quantity": "the mean over sites of the energy of filling the same site's vacancy from ½Cl₂, from charge +2 to +1, with electrons at the conduction edge, in eV", "methods_and_checks": ["Plane-wave PAW DFT in our DFT code, in periodic amorphous cells of about 72 metal atoms that a learned potential quenched and r²SCAN relaxed. r²SCAN found the structures, and the hybrids are single points there. DD-PBE0 has 1/ε∞ of exact exchange, and HISS is a double range-separated hybrid. Each site is an O that was chosen at random, apart from its cell's others. \"HSE06, relaxed\" is no single point, but has each structure converged again in HSE06. At each charge DFT relaxed starting structures about the site. Where a first round of those gave a form of the wanted sort, with an even number of electrons, a learned potential proposed more. The lowest form of that sort was taken, which needn't be the lowest in the cell. Where hops were searched, it then settled, step by step, into any lower minimum that it reaches with its charge kept, either over less than 0.2 eV or, if that minimum is no hop away, by a way no higher than its lowest hop. The film wasn't annealed about it. At +1 it's the ion Cl⁻ at the chosen O's site, or within 2.5 Å of it. At −1, r²SCAN searched for a form that traps two further electrons on metals, of which one lies within 4.2 Å of that site or of the ion. Where there is none, or the level (+1/−1) lies over the conduction edge, it's a shallow donor as far as this search shows, and any such trap is at most metastable. Its starts had the ion at or beside its site, so that form and level are for an ion that has had no time to diffuse away. Parting into a neutral vacancy and a distant ion is often lower, and is estimated apart, where both were calculated. That adds the vacancy's formation energy to that of the added ion that is its cell's lowest in r²SCAN, with no interaction or barrier. Charge 0 wasn't searched, since all three traps of one electron that we tested gave it to the band in a larger cell. A formation energy has the Fermi level at the same method's conduction edge, counts Cl from ½Cl₂ and O from ½O₂ at rest, and has Kumagai and Oba's correction for a charge's images. A level (q/q′) is the Fermi level at which those charges' lowest forms tie. Unless they say otherwise, levels are counted from the same method's conduction edge in the perfect cell, with its atoms at rest, so a positive one is in the band. The valence edge is that cell's highest filled level, and a level under it means that the holes would rather be in the band. Two charges' forms may lie at different places, and what is calculated from both then includes the energy of that move. A site that has no such form, as one that traps nothing, has no value. Two sites that lead to one form count once. The methods share their sites, so they can agree on a difference that is only the sites' scatter. At 30 sites of ten such defects in three compositions, r²SCAN's search was repeated with up to twice the starts and other random shakes. Of their 55 forms, 51 kept their energy within 0.05 eV. The other four differed by 0.3 to 0.5 eV (20 to 35% of r²SCAN's mean gap), two each way, so a search can miss a lower form. The two that fell were among the five traps beside F or Cl, so the level (+1/−1) may well be too high, there by 0.15 eV. In cells four times as large, relaxed again in r²SCAN at the lower cutoff and with no new search, 55 formation energies moved by 0.13 eV, and 39 levels by 0.12 (root mean squares; both about 9% of that gap). Those of charged added O, of two holes and of two trapped electrons moved by up to 0.5. At the same structures, 16 r²SCAN levels differed in VASP by 0.04 eV, and 47 formation energies by 0.08 (root mean squares; 3 and 6% of that gap). At 15 sites this defect's formation energy at +1 was higher there, by 0.13 eV (9%) on average, for a reason that we haven't traced. From each method's conduction edge, 27 two-electron levels of added O, and of N, F or Cl in an O's place, lay on average 0.60 eV higher in r²SCAN than in the RPA with G₀W₀'s edge, and 0.42 higher in HSE06 (20 and 14% of G₀W₀'s gap). DD-PBE0's and HISS's differed from the RPA's by 2 and 4% of it (root mean squares). No energy or level of this defect in an amorphous film was compared with a measurement, so those and their trends with composition are unchecked. In crystals, the enthalpies of making ZnCl₂, GaCl₃ and InCl₃ from their metals' oxides and Cl₂, with O₂ given off, were compared with measured ones, at 298 K and with r²SCAN's harmonic modes. HSE06's were 0.06 eV off for each Cl (a root mean square; 25% of these small enthalpies), within our bar of 0.2 eV, r²SCAN's 28%, DD-PBE0's 24% and HISS's 9%. HSE06's changes between metals were off by 12% of the measured changes, within our bar of 50%. None has dispersion, which would lower these open crystals, so errors may cancel there. HSE06's gap of amorphous InGaZnO₄ is 21% under measured ones, and DD-PBE0's and HISS's are 8 to 9% over."], "members": [{"member": "In:Ga:Zn = 0:1:0, cooled at 10 K/ps", "note": "Over 7 of 8 sites, with a standard error of about 0.34. Hops were searched at 7 sites, which lets a form settle lower.", "r²SCAN": -2.38, "HSE06": -2.34, "DD-PBE0": -2.99, "HISS": -2.99, "HSE06, relaxed": -2.37}, {"member": "In:Ga:Zn = 0:5:1, cooled at 10 K/ps", "note": "Over 6 of 8 sites, with a standard error of about 0.30. Those that have it needn't be typical. Hops were searched at 8 sites, which lets a form settle lower.", "r²SCAN": -1.72, "HSE06": -1.66, "DD-PBE0": -2.29, "HISS": -2.21, "HSE06, relaxed": -1.69}, {"member": "In:Ga:Zn = 0:2:1, cooled at 10 K/ps", "note": "Over 7 of 8 sites, with a standard error of about 0.08. Hops were searched at 8 sites, which lets a form settle lower.", "r²SCAN": -2.44, "HSE06": -2.4, "DD-PBE0": -3.07, "HISS": -3.01, "HSE06, relaxed": -2.42}, {"member": "In:Ga:Zn = 0:1:1, cooled at 10 K/ps", "note": "Over 8 of 8 sites, with a standard error of about 0.19. Hops were searched at 8 sites, which lets a form settle lower.", "r²SCAN": -2.83, "HSE06": -2.78, "DD-PBE0": -3.38, "HISS": -3.32, "HSE06, relaxed": -2.79}, {"member": "In:Ga:Zn = 0:1:2, cooled at 30 K/ps", "note": "Over 5 of 7 sites, with a standard error of about 0.19. Those that have it needn't be typical. Hops were searched at 7 sites, which lets a form settle lower.", "r²SCAN": -2.54, "HSE06": -2.52, "DD-PBE0": -3.17, "HISS": -3.18, "HSE06, relaxed": -2.53}, {"member": "In:Ga:Zn = 0:1:5, cooled at 30 K/ps", "note": "Over 6 of 7 sites, with a standard error of about 0.25. Hops were searched at 7 sites, which lets a form settle lower.", "r²SCAN": -2.93, "HSE06": -2.92, "DD-PBE0": -3.47, "HISS": -3.57, "HSE06, relaxed": -2.93}], "agreement": {"margin": 0.49, "all methods": {"on_each_member's_sign": {"agree": 6, "disagree": 0}, "on_each_pair's_order": {"agree": 5, "disagree": 0, "too_close_to_tell": 10}}, "HSE06 against r²SCAN": {"on_each_member's_sign": {"agree": 6, "disagree": 0}, "on_each_pair's_order": {"agree": 6, "disagree": 0, "too_close_to_tell": 9}, "mean_difference": 0.0367, "mean_absolute_difference_as_percent_of_the_mean_size": 1.5, "mean_absolute_difference_in_changes_between_members_as_percent_of_their_mean_size": 4.5}, "DD-PBE0 against r²SCAN": {"on_each_member's_sign": {"agree": 6, "disagree": 0}, "on_each_pair's_order": {"agree": 5, "disagree": 0, "too_close_to_tell": 10}, "mean_difference": -0.588, "mean_absolute_difference_as_percent_of_the_mean_size": 23.8, "mean_absolute_difference_in_changes_between_members_as_percent_of_their_mean_size": 9.7}, "HISS against r²SCAN": {"on_each_member's_sign": {"agree": 6, "disagree": 0}, "on_each_pair's_order": {"agree": 6, "disagree": 0, "too_close_to_tell": 9}, "mean_difference": -0.573, "mean_absolute_difference_as_percent_of_the_mean_size": 23.2, "mean_absolute_difference_in_changes_between_members_as_percent_of_their_mean_size": 16.5}, "HSE06, relaxed against r²SCAN": {"on_each_member's_sign": {"agree": 6, "disagree": 0}, "on_each_pair's_order": {"agree": 6, "disagree": 0, "too_close_to_tell": 9}, "mean_difference": 0.0183, "mean_absolute_difference_as_percent_of_the_mean_size": 0.7, "mean_absolute_difference_in_changes_between_members_as_percent_of_their_mean_size": 3.6}}}]}